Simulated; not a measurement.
{"fragment": "Cl", "formula": "Cl", "covered_by": "N*, 16 in the cell, or 11.8 a nm²", "face": "Mo₃Si(110)", "about": "Part of a network of reactions for the thermal atomic layer deposition of Mo3Si on itself. The slab was cut from the crystal at rev-vdW-DF2's lattice (a = 4.891 Å), and is 6.7 Å thick, with its lowest 44% of atoms held and Si outermost. In rev-vdW-DF2 it had the lowest surface energy of 15 endings of 5 low-index faces that aren't polar, each in its smallest cell, at chemical potentials midway between those of the film's equilibria with its two neighbouring solids. In rev-vdW-DF2's tests of this slab with Cl, CO and an adatom, a finer k-mesh than the energies' moved an energy of adsorption by up to 0.008 eV (0.5%), a wider cell (where the site was the same) by 0.005 eV (0.3%), and more held layers by 0.05 eV (3.1%), where the percentages are of those energies' mean size.", "method": "Plane-wave PAW DFT in our DFT code. rev-vdW-DF2 made the structures and vibrations, from starts that learned potentials proposed, and r²SCAN+rVV10, optB88-vdW and RPBE are single points on those structures. optB88-vdW is close kin to rev-vdW-DF2, so their agreement shows little. RPBE has no dispersion, so it binds large fragments too weakly, to the slab and to each other. A star marks what is adsorbed. Energies are electronic, with no zero-point energy unless they say so. PET-MAD ran with D3 dispersion. The slab is Mo48Si24, with its lowest 32 atoms held, in a cell of 1.35 nm² by 22.5 Å, with a dipole correction. Its k-mesh is 2×2 shifted for structures and 3×3 shifted for energies, which are extrapolated from a Gaussian smearing of 0.2 eV. Each energy had a search for lower electronic states. rev-vdW-DF2's also tested for a magnet, and the other methods have spin only where it found one. In a bond or a structure the slab's atoms are marked (s) and the layer's (l), and z is from the slab's highest atom under the layer alone. Atoms count as bonded within 1.22 times the sum of their covalent radii plus 0.1 Å, and hollows of different stacking aren't told apart. Wavenumbers are with the slab held still, so by the reduced mass the stretch of a bond to one of its atoms is too low, by up to about half where that atom is much the lighter. The layer is held still too, so the stretch of a heavy atom's bond to one of its light atoms can be several times too low. The layer's copies are spectators, and whatever the equation names is added to them. Every structure has that same count, which stay whole on the slab but are arranged anew, and its energy is taken against the layer alone, as its own search arranged it, which needn't be the lowest way. What is added can squeeze the spectators into the rest of a small cell, which can cost more than on a wide face at this coverage. Only a metal atom that is added, bare or in a complex, may bond to spectators, and not if one of its ligands is their like. Any other bond to one counts as another species, and so as another step. Whether such a layer would form, or last at a process's temperature, isn't tested here.", "the_layer_alone_in_rev-vdW-DF2": {"copies_by_their_bonds": {"N to 2 Mo and 2 Si": 7, "N to 2 Mo and 1 Si": 3, "N to 4 Mo": 2, "N to 1 Mo and 1 Si": 2, "N to 3 Mo and 1 Si": 2}, "copies_under_a_slab_atom": 1, "it_rebuilds_the_face": "It moves atoms of the slab by up to about 1.5 Å."}, "known_errors": ["Against 9 binding energies of H, O and small molecules on Ru, Rh and Ir, derived from measurements, the mean absolute error was 0.33 eV (29% of the mean size) in rev-vdW-DF2, 0.49 (43%) in r²SCAN+rVV10, 0.33 (29%) in optB88-vdW and 0.29 (25%) in RPBE. In rev-vdW-DF2, all of them were too strong. RPBE's error is mostly that of NH₃ and two alkanes, which it binds too weakly or not at all. In rev-vdW-DF2, 7 differences between them of over 0.2 eV (0.61 on average) were 25% off, and 100% had the right sign. So rev-vdW-DF2 missed our pass mark (0.2 eV and 25%, with differences under 50% off and 85% right in sign). Trends between faces are barely tested. No measured case had a halogen, a precursor or a large ligand, or was on Mo or a compound.", "That check is of clean faces. Among spectators only two values were checked, water's binding among O on Ru and CO's barrier to burning among O on Rh (with 0.44 of a layer, against the measured 0.5), and the mean absolute error was 0.18 eV (20% of the mean size) in rev-vdW-DF2, 0.33 (37%) in r²SCAN+rVV10, 0.18 (21%) in optB88-vdW and 0.27 (30%) in RPBE. These are too few for a pass.", "A lower arrangement may exist. A fragment that is no step's reactant has seldom had such a start.", "Of 161 random states and tops on covered faces, a search twice as long from another seed found one lower by over 0.1 eV for 29 (18%), by 1.12 eV at most, and only a higher one for 25. It found one for 1 of the 2 that had none.", "In 14 random cases with no spin in the narrower cells, VASP's r²SCAN+rVV10 gave the saddles' heights over their two ends within 0.008 eV of this program's on average (1.0% of their mean size), and 0.04 eV at worst."], "search": "The learned potential PET-MAD relaxed 116 starts, and then 64 changes to the lowest. Some were set aside, as two spectators came within bonding distance (15 starts); it bonded to a spectator (1 start); one of the slab's atoms left its site (1 start). Another learned potential relaxed the lowest again. DFT relaxed 4 of the proposed structures.", "reaction": "Cl(g) → Cl*", "its_energy_eV": {"covered": {"rev-vdW-DF2": -4.46, "r²SCAN+rVV10": -4.65, "optB88-vdW": -4.46, "RPBE": -3.79, "range": "0.86 eV, 20% of their mean size (0.19 eV without RPBE)", "signs": "agree"}, "clean": {"rev-vdW-DF2": -3.34, "r²SCAN+rVV10": -3.35, "optB88-vdW": -3.31, "RPBE": -2.87}}, "rise_from_the_clean_face_eV": {"rev-vdW-DF2": -1.11, "r²SCAN+rVV10": -1.3, "optB88-vdW": -1.15, "RPBE": -0.91, "range": "0.39 eV, 35% of their mean size (0.19 eV without RPBE)", "signs": "agree"}, "in_rev-vdW-DF2": {"bonded": "Cl to 1 Si", "bonded_on_the_clean_face": "Cl to 1 Mo and 1 Si", "bonds_to_the_slab_Å": {"Cl1–Si(s)": [2.04]}, "bader_charge_e": -0.74, "work_function_eV": {"the_layer_alone": 5.0, "with_it": 4.95}, "to_the_nearest_spectators_Å": ["Cl1–N(l) 3.18", "Cl1–N(l) 3.18", "Cl1–N(l) 3.18"], "structure_Å": "Cl1 0.00 0.00 1.99; Si(s) -0.74 -0.40 0.13; N(l) -0.90 -2.10 -0.22; N(l) -2.23 0.33 -0.26; N(l) 0.31 0.03 -1.17"}, "notes_on_the_results": {"doubts": ["Cl*, with the layer, moves an atom of the slab by about 1.39 Å, so it doesn't simply lie on the face as that was cut."]}, "run_times": ["a search for a fragment's layers with the learned potential PET-MAD (100 atoms): 3,204 s on 16 vCPUs (AMD EPYC).", "anneals by molecular dynamics, and relaxations with a learned potential, and not DFT (88 atoms): 120 s on one shared H100.", "relaxations with a learned potential, and not DFT, 2 runs (88 to 89 atoms): 1 to 2 s each on one shared H100.", "rev-vdW-DF2 relaxation of a slab in our DFT code, 9 runs (88 to 89 atoms): 91 to 483 s each on 16 vCPUs (AMD EPYC, Intel Xeon).", "rev-vdW-DF2 single point on a slab in our DFT code, with a search for lower electronic states, 3 runs (88 to 89 atoms): 44 to 547 s each on 16 vCPUs (AMD EPYC, Intel Xeon).", "a search for a fragment's poses with the learned potential PET-MAD (73 atoms): 57 s on 16 vCPUs (AMD EPYC).", "a search for a fragment's poses among spectators with the learned potential PET-MAD (89 atoms): 1,001 s on 16 vCPUs (AMD EPYC).", "r²SCAN+rVV10 single point on a slab in our DFT code, with a search for lower electronic states, 2 runs (88 to 89 atoms): 195 to 256 s each on 16 vCPUs (AMD EPYC).", "optB88-vdW single point on a slab in our DFT code, with a search for lower electronic states, 2 runs (88 to 89 atoms): 60 to 104 s each on 16 vCPUs (AMD EPYC).", "RPBE single point on a slab in our DFT code, with a search for lower electronic states, 2 runs (88 to 89 atoms): 63 to 97 s each on 16 vCPUs (AMD EPYC, Intel Xeon).", "rev-vdW-DF2 force constants of an adsorbate by finite differences in our DFT code (89 atoms): 169 s on 16 vCPUs (Intel Xeon)."]}